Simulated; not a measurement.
{"formula": "K2NaAgSe2", "space_group": "Ibam", "property": "effective masses", "method": {"name": "r²SCAN+rVV10 without spin–orbit coupling or phonons, as the bare bands' conductivity masses, averaged over each edge's carriers at 300 K", "program": "The DFT code and BoltzTraP2 26.3.1", "known_error": "In our tests against HSE06 with spin–orbit coupling, r²SCAN's mean masses were 8% off for the electrons of 12 semiconductors and 13% off for the holes of nine, which were mostly too light."}, "notes": ["A carrier's mass is the harmonic mean over directions.", "The distance to the next band is the least at one k-point, among the states within 0.1 eV of the edge.", "Values are capped at 50 mₑ. A heavier mass is only rough, and the interpolation's noise can make it far too light.", "The remaining notes are on the crystal's structure and ground state.", "r²SCAN+rVV10 puts Cu's and Ag's filled d levels too high, so such a compound's gap is typically 0.6 to 1.1 eV too narrow, and can close."], "structure": {"cell": {"a": 6.501, "b": 15.217, "c": 6.459}, "sites": [["K", "8j", 0.2411, 0.3279, 0], ["Na", "4a", 0, 0, 0.25], ["Ag", "4b", 0.5, 0, 0.25], ["Se", "8j", 0.2425, 0.6095, 0]], "relaxed_in": "r²SCAN+rVV10", "starting_structure": "a calculated one from the Alexandria database"}, "values": {"electron_mass_mₑ": 0.25, "electron_masses_by_direction_mₑ": {"along c": 0.24, "along b": 0.24, "along a": 0.25}, "electron_density_of_states_mass_mₑ": 0.24, "effective_density_of_conduction_states_at_300_K_per_cm3": 2.9e+18, "conduction_bottom_at": "Γ", "distance_to_the_next_conduction_band_eV": 1.69, "hole_mass_mₑ": 1.5, "hole_masses_by_direction_mₑ": {"along c": 0.88, "along a": 1.2, "along b": "over 50"}, "hole_density_of_states_mass_mₑ": 2.9, "effective_density_of_valence_states_at_300_K_per_cm3": 1.2e+20, "valence_top_at": "Γ", "distance_to_the_next_valence_band_eV": 0.02}, "ground_state": {"method": "r²SCAN+rVV10", "program": "dft", "energy_above_hull_meV_per_atom": 10, "magnetic_order": "none"}, "notes_on_the_results": {"notes": ["Holes, whose edge lies at Γ: 0.88 mₑ along c, 1.17 along a and 190 along b, with a harmonic mean of 1.51. Their density-of-states mass, with all bands and valleys, is 2.88 mₑ. At the edge's own wavevector, the next band lies 0.09 eV lower. Among the states within 0.1 eV of the edge, that vertical distance falls to about 0.02 eV."]}, "run_times": {"this_property": ["r²SCAN+rVV10 single point with band energies, 6 runs (12 atoms, 32 k-points): from 9 s (bands at 34 k-points) to 40 s (bands at 197 k-points) on 16 vCPUs, summing to 2.5 min.", "BoltzTraP2, band interpolation and Boltzmann transport (12 atoms, 5 bands, 563 irreducible k-points): 11 s on 4 vCPUs (Intel Xeon).", "Together these used 40 vCPU-minutes."]}}